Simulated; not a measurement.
{"formula": "CdIn2SnAs4", "space_group": "I-42m", "property": "surface energy and work function", "of": {"face": "(1 0 1)", "terminations": ["As, with In at 0.67 Å, As at 1.35 Å and Sn at 2.03 Å beneath it as cut", "Cd, with As at 0.70 Å beneath it as cut"]}, "method": {"name": "r²SCAN+rVV10 on a slab", "program": "dft", "known_error": "In our r²SCAN tests, work functions were 0.2 eV too low on average and up to 0.7 (37 faces of 16 crystals), and five elements' mean surface energies within 21% of measurement; compounds' are untested."}, "notes": ["The surface stress is rough: in our test on one face of a metal, it went from 0.8 to 1.9 N/m with the mesh and the thickness.", "The cut breaks 4.9 Cd–As (2.64 Å) and 4.9 In–As (2.64 Å) bonds per nm², for the two new faces together.", "The slab's two sides differ, so its energy and stress are their means, and any pair of numbers is in the order of the terminations.", "The slab is bare and stoichiometric. A learned potential (PET-OMat) chose its cut and starting positions, from which r²SCAN+rVV10 relaxed it, with its middle held. A reconstruction may have been missed, and no other thickness was tried.", "The values leave out spin–orbit coupling."], "caution": "The crystal's structure or ground state is in some doubt; see the notes after the results.", "structure": {"cell": {"a": 6.101, "c": 12.059}, "sites": [["Cd", "2a", 0, 0, 0], ["In", "4d", 0, 0.5, 0.25], ["Sn", "2b", 0, 0, 0.5], ["As", "8i", 0.248, 0.248, 0.3757]], "relaxed_in": "r²SCAN+rVV10", "starting_structure": "a calculated one, made by putting other elements into a structure from the Materials Project or the Crystallography Open Database and relaxing it with the learned potential PET-OMat", "slab": {"atoms": 24, "thickness_A": 16.3, "surface_cell": {"a": 6.1, "b": 7.41, "gamma": 114.3}}}, "values": {"mean_surface_energy_J_per_m2": 0.96, "work_function_eV": [5.0, 4.05], "mean_tensile_surface_stress_averaged_over_directions_N_per_m": 0.6, "outer_atoms_move_out_from_slab_middle_A": [{"As": -0.2}, {"Cd": -0.84}]}, "ground_state": {"method": "r²SCAN+rVV10", "program": "dft", "energy_above_hull_meV_per_atom": 1, "magnetic_order": "none"}, "notes_on_the_results": {"notes": ["Another cut of this face gives 0.84 J/m².", "The remaining notes are on the crystal's structure and ground state.", "The ground state's bands, in r²SCAN+rVV10, touch or overlap only slightly, and that functional can close a real gap."]}, "run_times": {"this_property": ["The learned potential PET-OMat, first guess at the structure, which DFT may not use (8 atoms): 7 s on 4 vCPUs (AMD EPYC).", "The learned potential PET-OMat, screening and relaxations of candidate slabs, 3 runs (at most 112 atoms): from 57 s (1 face) to 4.4 min (13 faces) on 16 vCPUs (AMD EPYC), summing to 6.4 min.", "r²SCAN+rVV10 relaxation in a fixed cell, 6 runs (cell with vacuum): from 39 s (24 atoms, 36 k-points, 4 steps) to 6.2 min (48 atoms, 18 k-points, 15 steps) on 16 vCPUs (AMD EPYC), summing to 17 min.", "r²SCAN+rVV10 single point, 12 runs: from 21 s (8 atoms, 1,024 k-points) to 2.7 min (48 atoms, 45 k-points, cell with vacuum) on 16 vCPUs (AMD EPYC), summing to 15 min.", "r²SCAN+rVV10 single point with band energies, 5 runs (cell with vacuum): from 42 s (24 atoms, 81 k-points, bands at 16 k-points) to 4.0 min (48 atoms, 45 k-points, bands at 17 k-points) on 16 vCPUs (AMD EPYC), summing to 13 min.", "Together these used 14 vCPU-hours.", "These runs were for 6 cuts of its faces together."]}}